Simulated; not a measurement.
{"formula": "Ba3Y4O9", "space_group": "R32", "property": "relaxed structure and formation energy", "method": {"name": "r²SCAN", "program": "dft", "known_error": "On oxides and halides in our tests, it missed measured formation enthalpies by 0.07 eV per atom and volumes by 1% on average. Its competing phases and elements may have used one too. Put on one zero, their energies agreed within 0.13 meV per atom in nine of ten, but about one magnetic run in fifty ended in another state."}, "notes": ["A learned potential took the relaxation's first steps, and DFT finished it. No distortion of lower symmetry was looked for, except any that an order of spins or orbitals brings, so the crystal may be unstable against one.", "The hull is built from a list of measured and predicted phases of these elements, in the same method. Most of those were relaxed by a learned potential and then loosely by DFT, which in a few left the potential's cell as it was.", "In our tests the cohesive energies of 22 transition metals missed by 0.4 eV per atom on average, and a compound carries its elements' errors in proportion.", "A label such as Ba1 counts that element's sites, in the structure's order.", "The formation energy is relative to bcc Ba, hcp Y (ferromagnetic in r²SCAN, unlike the real metal; the moments lower that metal by about 40 meV per Y atom) and O₂ molecules.", "Our list of phases has no other structure of this formula, so none was compared.", "The gap in r²SCAN is typically 20 to 30% too narrow, by our tests."], "structure": {"cell": {"a": 6.096, "c": 25.438}, "sites": [["Ba", "3a", 0, 0, 0], ["Ba", "6c", 0, 0, 0.4169], ["Y", "6c", 0, 0, 0.1565], ["Y", "6c", 0, 0, 0.2819], ["O", "9d", 0.4357, 0, 0], ["O", "18f", 0.0138, 0.5694, 0.4437]], "relaxed_in": "r²SCAN", "before_relaxation": {"source": "a calculated one from the Materials Project", "space_group": "R3", "cell": {"a": 6.109, "c": 25.463}, "sites": [["Ba", "3a", 0, 0, 0], ["Ba", "3a", 0, 0, 0.1652], ["Ba", "3a", 0, 0, 0.5807], ["Y", "3a", 0, 0, 0.3009], ["Y", "3a", 0, 0, 0.426], ["Y", "3a", 0, 0, 0.7393], ["Y", "3a", 0, 0, 0.8647], ["O", "9b", 0.0143, 0.5666, 0.0268], ["O", "9b", 0.1074, 0.3338, 0.916], ["O", "9b", 0.1168, 0.7704, 0.4726]]}}, "values": {"formation_energy_eV_per_atom": -3.458, "energy_above_hull_meV_per_atom": 24, "cohesive_energy_eV_per_atom": 6.47, "band_gap_eV": 3.88, "gap_is_direct": true, "least_direct_gap_eV": 3.88, "density_g_per_cm3": 5.55, "volume_Å3_per_atom": 17.06, "magnetic_order": "none", "dimensions_of_bonding": 3, "is_polar": false, "nearest_neighbours_Å": {"Y–O": 2.21, "Ba–O": 2.66}, "neighbours": {"Ba1": "12 O (3 at 2.66, 6 at 3.38 and 3 at 3.44 Å) [distorted BaO₁₂ cuboctahedron]", "Ba2": "6 O (3 at 2.75 and 3 at 2.79 Å) [3 more O at 3.50 Å]", "Y1": "6 O (3 at 2.21 and 3 at 2.42 Å) [YO₆ trigonal prism]", "Y2": "6 O (3 at 2.23 and 3 at 2.29 Å) [YO₆ octahedron, angles 82 to 95°]", "O1": "2 Y at 2.23 Å (160° apart) and 3 Ba (1 at 2.66 and 2 at 2.79 Å)", "O2": "3 Y (1 at 2.21, 1 at 2.29 and 1 at 2.42 Å) and 2 Ba at 2.75 and 3.38 Å"}, "shortest_distances_of_other_pairs_Å": {"Y–Y": 3.19, "Ba–Y": 3.44}, "lowest_mixture_of_other_formulas": [{"formula": "BaY2O4", "space_group": "Pnma", "share_of_atoms": 0.875, "formation_energy_eV_per_atom": -3.585, "structure_is_from": "the Materials Project"}, {"formula": "BaO", "space_group": "Fm-3m", "share_of_atoms": 0.125, "formation_energy_eV_per_atom": -2.759, "structure_is_from": "the Materials Project"}], "energy_above_that_mixture_meV_per_atom": 24}, "measured": ["Measured on Ba3Y4O9 (R3): band gap 5.59 eV (powder, diffuse reflectance)."], "notes_on_the_results": {"notes": ["The crystal's relaxation began in space group R3 with 16 atoms in the primitive cell, and ended within 0.03 Å of the higher symmetry of space group R32.", "Through its 12 O, Ba1 shares faces with 6 Ba and 8 Y, and corners with 6 Ba and 6 Y. Through its 6 O, Ba2 shares faces with 3 Ba and 1 Y, edges with 3 Y, and corners with 3 Ba (Ba–O–Ba 164°) and 6 Y. Through its 6 O, Y1 shares faces with 1 Ba and 1 Y, edges with 3 Y, and corners with 9 Ba and 3 Y (Y–O–Y 159°). Through its 6 O, Y2 shares faces with 4 Ba and 1 Y, edges with 3 Ba, and corners with 6 Y (Y–O–Y 159 to 160°).", "The relaxed crystal is itself among the listed phases, one from the Materials Project, and the Materials Project or the COD lists a sample in its space group.", "No moments survive from a start with parallel spins.", "The band gap is direct, at Γ."]}, "run_times": {"relaxation_and_ground_state": ["r²SCAN single point (16 atoms, 32 k-points, spin-polarised): 15 s on 4 vCPUs (AMD EPYC).", "r²SCAN relaxation (16 atoms, 32 k-points, 8 steps): 20 s on 4 vCPUs (AMD EPYC).", "r²SCAN relaxation (16 atoms, 196 k-points, 2 steps): 10 s on 16 vCPUs (AMD EPYC).", "r²SCAN single point with band energies (16 atoms, 32 k-points, bands at 50 k-points): 10 s on 16 vCPUs (AMD EPYC).", "r²SCAN single point with band energies (16 atoms, 32 k-points, bands at 3 k-points): 8 s on 4 vCPUs (AMD EPYC).", "Together these used 8.2 vCPU-minutes."]}}